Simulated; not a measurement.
{"film": "amorphous In–Sc oxide (In:Sc = 5:1)", "defect": "one H in an oxygen vacancy", "series": "Single H atoms in oxygen vacancies in amorphous In–Sc oxide (In:Sc = 5:1), from site to site", "method": "Plane-wave PAW DFT in our DFT code, at the one k-point (¼, ¼, ¼) and at the film's own fixed lattice. r²SCAN found the structures, with the middle of a smooth cutoff at 330 eV in the searches and then at 540 eV. HSE06, DD-PBE0 and HISS are single points at those structures, at 510 eV. DD-PBE0 has 1/ε∞ = 0.246 of exact exchange, by the film's calculated ε∞, and HISS is a double range-separated hybrid. An even number of electrons was relaxed without spin, and then tested for a lower magnetic state in r²SCAN, but in the hybrids only at saddles with a narrow gap. \"HSE06, relaxed\" is no single point, but has each structure converged again in HSE06. At each charge DFT relaxed starting structures about the site, and for a full shell that stayed there a learned potential proposed more. The lowest form at the site was taken, which needn't be the lowest in the cell. Where hops were searched, it then settled, step by step, into any lower minimum that it reaches with its electrons kept, either over less than 0.2 eV or, if that minimum is no hop away, by a way no higher than its lowest hop. Values are for the settled form unless they say otherwise. Only forms with the H on metal were searched, and a hydroxyl beside trapped electrons may lie lower, as one did by 1.1 eV in r²SCAN in a cell of amorphous SnO₂. Further electrons count as the defect's if a metal within 4.2 Å of the H has a good share of them, so their trap may be a new bond beside it. Some starts at −1 moved metals, an O or the H by 1 to 3 Å to make room for one, and how fast such a form arises is unknown. The learned potential followed up only the first round of those starts, and only where that gave a new or lower form. A formation energy has the Fermi level at the conduction edge, counts O from ½O₂ and H from ½H₂ at rest, and has Kumagai and Oba's correction for a charge's images. A level (q/q′) is the Fermi level at which those charges tie. Levels are counted from the same method's conduction edge in the perfect cell, with its atoms at rest, so a negative one is in the gap and a positive one in the band. That edge is at Γ, from a 2×2×2 mesh. Electrons that spread over more than a quarter of the atoms are the band's, and give no value. Atoms' shares and charges, lengths and harmonic wavenumbers are r²SCAN's. A free energy adds the ideal gas and three modes for each atom that comes or goes, and no other change in the film's vibrations or edges. To see whether the glass itself had relaxed, each full shell's form was undone, with any missing O put back in the best of up to 25 holes. A form one hop away wasn't, and may include such a gain. It's the end of one of the lowest few hops, and others may end lower. A metal counts as bonded to O and to H within 2.65 and 2.45 Å for In and 2.7 and 2.5 Å for Sc. A bond to O is broken or made if it passes that by 0.15 Å on both sides. Coordinates are in Å from the O, the vacant site, the H or the middle of two H.", "film's_making": "The film is modelled by 6 cubic and periodic cells of 150 atoms, with no surface and no hydrogen of their own. They're fully oxidised (In at +3, Sc at +3), so no cation dopes them, and they have no carriers. A learned potential cooled each from a melt, at 30 K/ps from 1,900 to 700 K, at no pressure. Its cations began mixed at random, and cells so small can't show whether they would separate. 2 more of this film's cells were dropped for beginning to crystallise. r²SCAN relaxed the cells to zero pressure, though a cube keeps a shear stress, mostly of 1 to 2 GPa, and aged them: it put a vacancy (neutral, and +2) or a proton at each O, or a hydride beside each metal atom, relaxed, undid that and relaxed again, and kept forms that were over 0.04 eV lower with no O–O or metal–metal bond. A wider search can still find lower ones. A sputtered or ALD film isn't made so, and its structure may differ.", "known_errors": "A random sample of defects was repeated, across some tens of amorphous oxides of In or Sn with various other cations. At the same structures, 34 r²SCAN levels differed in VASP by 0.03 eV, and 70 formation energies by 0.05 (root mean squares; 2 and 4% of the gap). From each method's conduction edge, 136 levels lay on average 0.53 eV higher in r²SCAN than in the RPA with G₀W₀'s edge, and 0.38 higher in HSE06 (20 and 14% of G₀W₀'s gap). DD-PBE0's and HISS's differed from the RPA's by 2 and 4% of it (root mean squares), though their gaps are 19 and 23% wider. None of those was a one-electron level, or that of a hydroxyl's own search. The following tests are of the same methods in amorphous In–Ga–Zn oxides, and not in this film. At 34 sites r²SCAN's search was repeated with twice the effort and another seed. Of their 60 forms, 49 kept their energy within 0.05 eV. Seven came out lower, by up to 0.4 eV (about 30% of r²SCAN's gap), and four higher, by up to 0.75. Forms in five compositions were relaxed again in cells eight times as large, in r²SCAN at the lower cutoff and with no new search. Some bare vacancies then gave their electrons to the band, and fell by 0.4 to 1.5 eV (30% of r²SCAN's gap or more), so the small cell can hold forms that a film wouldn't. They were all three neutral ones whose filled level lay within 0.3 eV of the conduction edge, three of 13 from there to 0.7, and seven of nine at +1 within 0.6, but none of 13 deeper forms. With electrons kept at the defect, 39 levels moved by 0.05 eV (root mean square; 4% of that gap), and 81 formation energies by 0.06, but 20 others, in which more than five atoms move over 0.5 Å, by 0.18 (15%). Those tests were made before starts that rearrange the film were added at −1. With about twice the starts, that form's energy then stayed within 0.05 eV at 11 of 16 sites, fell at two, by up to 0.7 eV (about half of r²SCAN's gap), and rose at three, by up to 0.5. In cells eight times as large, 20 forms with two electrons trapped beside one H were relaxed again too. Five of the nine whose filled level lay over r²SCAN's conduction edge or within 0.3 eV of it gave them to the band, but none of 11 deeper ones. With their electrons kept, their levels moved by 0.05 eV (root mean square; 3% of r²SCAN's gap).", "lab_check": "Nothing that this method gives for defects in this film has been checked against measurements. Against six measured amorphous oxides with Sn or Mg, HSE06's gaps were on average 31% too narrow, and HISS's and DD-PBE0's 12 and 15% off (root mean squares). What follows is of the same method in oxides of In, Ga and Zn alone. We found no measured thermodynamic level or formation energy of this defect in an amorphous film, so those and their trends with composition are unchecked. In crystalline ZnO, r²SCAN makes H on an O site a shallow donor, as is observed. Five of hydrogen's harmonic wavenumbers in crystalline ZnO and In₂O₃ were 5.3% from measured ones in r²SCAN (root mean square, with the stretches' anharmonicity taken out), which just misses our bar of 5%. This defect's two were 8% low and 5% high. HSE06's gap of amorphous InGaZnO₄ is 21% under measured ones, and DD-PBE0's and HISS's are 8 to 9% over.", "cell": {"atoms": "In50 Sc10 O90", "side_Å": 12.54, "film's_density_g/cm³": 6.45}, "site": "cell 3, site 87 (In4), an O that was chosen at random, apart from its cell's others", "that_O_in_the_perfect_film": {"its_metals_(and_how_many_O_each_has)": "In at 2.11 Å (5 O), In at 2.17 Å (6 O), In at 2.19 Å (6 O), In at 2.21 Å (6 O)", "Bader_charge_e": -1.3, "electron's_potential_energy_over_the_mean_at_O_eV": -0.11, "atoms_within_3.5_Å_xyz": "O 0.00 0.00 0.00; In 1.58 1.39 -0.10; In -1.57 0.54 1.40; In 1.16 -1.70 -0.76; In -1.22 1.00 -1.55; O -1.31 2.43 0.07; O 2.69 -0.26 -0.59; O -2.76 -0.02 -0.30; O 0.74 1.38 -2.32; O -0.81 -2.54 -1.46; O 0.64 -2.85 0.97; O -0.32 0.19 3.06; O -2.00 -1.73 1.90; In -2.55 -2.19 -0.16; O 2.35 1.54 1.88"}, "cell's_gap_eV": {"r²SCAN": 1.25, "HSE06": 2.21, "DD-PBE0": 2.87, "HISS": 3.13, "HSE06, relaxed": 2.26}, "calculated_static_permittivity_in_the_correction": 18.0, "charges": [{"charge": "+1", "starting_structures": "24", "hydrogen_is": "H on metal", "hydrogen": [{"nearest_O_Å": 2.507, "its_metals": "In at 2.02 Å (5 O), In at 2.18 Å (5 O), In at 2.27 Å (5 O)", "Bader_charge_e": -0.53}], "from_the_chosen_site_Å": 0.32, "film's_change": {"furthest_move": "O by 0.73 Å", "move_over_0.5_Å": "1 O and 1 In", "bonds_broken": "1 In–O", "bonds_made": "2 In–O"}, "atoms_within_3.5_Å_xyz": "H 0.00 0.00 0.00; In 1.12 -1.43 -0.86; In 1.32 1.73 -0.10; In -1.65 0.79 1.35; O -0.76 2.38 0.14; O 2.51 0.13 -0.63; In -1.36 1.43 -1.69; O -2.69 0.29 -0.43; O 0.56 -2.58 0.87; O -0.86 -2.19 -1.58; O 0.63 1.61 -2.36; O -0.36 0.44 2.95; O -2.06 -1.44 1.81; In -2.60 -1.91 -0.26; In -0.17 -1.82 2.79; O 2.22 1.84 1.81", "H's_wavenumbers_cm⁻¹": [1165, 914, 581], "formation_energy_eV": {"r²SCAN": 2.88, "HSE06": 2.75, "DD-PBE0": 3.06, "HISS": 3.31, "HSE06, relaxed": 2.79}, "of_which_the_images'_correction_in_r²SCAN_eV": 0.06, "to_add_for_a_free_energy_eV": {"for its O, against 0.2 bar of O₂": {"100 °C": -0.39}, "for its H, against 0.05 bar of H₂": {"100 °C": 0.28}, "note": "Those two gases can't be in equilibrium together. In H₂, water sets a far lower potential for O, which wasn't calculated."}}, {"charge": "0", "starting_structures": "4, of which 4 gave electrons to the conduction band", "no_form": "r²SCAN found none here, and the hybrids weren't tried."}, {"charge": "−1", "starting_structures": "68, of which 50 gave electrons to the conduction band and 2 trapped their charge elsewhere in the film", "hydrogen_is": "H on metal", "hydrogen": [{"nearest_O_Å": 2.561, "its_metals": "In at 1.77 Å (4 O), In at 2.10 Å (5 O)", "Bader_charge_e": -0.44}], "trapped_electrons": {"of_the_highest_filled_level": "In with 4 O has 20% (and gains 0.66 e), In with 5 O has 13% (and gains 0.45 e)", "closest_of_those_metals": "In–In at 2.86 Å, against 3.59 in the perfect film"}, "from_the_chosen_site_Å": 2.95, "film's_change": {"furthest_move": "O by 1.22 Å", "move_over_0.5_Å": "2 O", "bonds_broken": "2 In–O", "bonds_made": "2 In–O"}, "atoms_within_3.5_Å_xyz": "H 0.00 0.00 0.00; In -1.15 -1.34 0.20; In 1.63 1.10 0.74; O 1.29 -0.27 2.20; O -0.93 2.35 0.63; O -0.46 -1.96 -1.78; O 2.62 -0.68 -0.31; O 1.45 2.44 -0.77; In 1.84 -2.11 1.20; O -2.97 -0.58 -0.58; O -1.61 -1.19 2.35; In -2.34 1.84 -1.10; O -0.22 -3.12 1.08; In 0.16 2.27 -2.43", "H's_wavenumbers_cm⁻¹": [1677, 736, 575], "trapped_electrons'_Kohn–Sham_level_eV": {"r²SCAN": -0.41, "HSE06": -0.93, "DD-PBE0": -1.56, "HISS": -1.43, "HSE06, relaxed": -0.94}, "formation_energy_eV": {"r²SCAN": 5.34, "HSE06": 4.98, "DD-PBE0": 4.68, "HISS": 5.08, "HSE06, relaxed": 4.92}, "of_which_the_images'_correction_in_r²SCAN_eV": 0.07, "to_add_for_a_free_energy_eV": {"for its O, against 0.2 bar of O₂": {"100 °C": -0.39}, "for its H, against 0.05 bar of H₂": {"100 °C": 0.3}, "note": "Those two gases can't be in equilibrium together. In H₂, water sets a far lower potential for O, which wasn't calculated."}}], "level_(+1/−1)_from_the_conduction_edge_eV": {"r²SCAN": 1.23, "HSE06": 1.11, "DD-PBE0": 0.81, "HISS": 0.88, "HSE06, relaxed": 1.07}, "stable_charge_at_the_conduction_edge,_before_any_hop": {"r²SCAN": "+1", "HSE06": "+1", "DD-PBE0": "+1", "HISS": "+1", "HSE06, relaxed": "+1"}, "those_methods_agree_on_it": true, "formation_energy_of_this_site's_vacancy_with_no_H,_before_any_settling_elsewhere,_by_charge_eV": {"+2": {"r²SCAN": 2.58, "HSE06": 2.52, "DD-PBE0": 3.14, "HISS": 3.43, "HSE06, relaxed": 2.58}, "0": {"r²SCAN": 3.74, "HSE06": 3.46, "DD-PBE0": 3.48, "HISS": 3.92, "HSE06, relaxed": 3.45}}, "energy_of_filling_it_from_H₂,_for_each_H,_with_electrons_at_the_conduction_edge_eV": {"from charge 0 to +1": {"r²SCAN": -0.86, "HSE06": -0.71, "DD-PBE0": -0.42, "HISS": -0.61, "HSE06, relaxed": -0.66}, "from charge +2 to +1": {"r²SCAN": 0.3, "HSE06": 0.23, "DD-PBE0": -0.08, "HISS": -0.11, "HSE06, relaxed": 0.21}}, "note_on_the_runs": "A run of rough relaxations has up to four, with the time of all and the steps of the longest.", "run_times": ["rough r²SCAN relaxations of a search, in our DFT code, 38 runs (150 atoms): 62 to 1,836 s each on 4 vCPUs (AMD EPYC, Intel Xeon).", "relaxations with a learned potential, and not DFT, 2 runs (150 atoms): 5 to 7 s each on one shared H100.", "r²SCAN relaxation and single point, in our DFT code, 3 runs (150 atoms): 187 to 407 s each on 8 vCPUs (AMD EPYC, Intel Xeon).", "single points in HSE06, DD-PBE0, HISS, with the search for lower states, in our DFT code, 2 runs (150 atoms): 52 to 66 s each on one H100.", "HSE06 relaxation and single point, in our DFT code, 2 runs (150 atoms): 22 to 24 s each on one H100.", "r²SCAN force constants by finite differences, in our DFT code, 3 runs (150 atoms): 175 to 188 s each on 8 vCPUs (AMD EPYC).", "the molecule O₂ in each method, in our DFT code (2 atoms): 246 s on 8 vCPUs (AMD EPYC).", "the molecule H₂ in each method, in our DFT code (2 atoms): 141 s on 8 vCPUs (AMD EPYC).", "single points in HSE06, DD-PBE0, HISS, with the search for lower states, in our DFT code (150 atoms): 983 s on 16 vCPUs (Intel Xeon 6975P-C).", "HSE06 relaxation and single point, in our DFT code (150 atoms): 537 s on 16 vCPUs (Intel Xeon 6975P-C).", "single points in r²SCAN, HSE06, DD-PBE0, HISS, with the search for lower states, in our DFT code (150 atoms): 2,022 s on 32 vCPUs (AMD EPYC).", "single points in HSE06, with the search for lower states, in our DFT code (150 atoms): 663 s on 32 vCPUs (AMD EPYC)."]}